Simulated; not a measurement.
{"formula": "LaAuO3", "space_group": "Pbcm", "property": "point defect", "of": {"defect": "O vacancy", "site": ["O", "8e", 0.2438, 0.5795, 0.5061]}, "method": {"name": "r²SCAN supercell at one k-point, searched from several starting structures in PBEsol, corrected for its size, and set against HSE06's band edges", "program": "VASP 6.6.1, with our DFT code for the band edges and the permittivity, and pydefect 0.10.1 for the correction", "known_error": "Seven anion vacancies' levels were 0.6 eV from measured ones on average; formation energies were 0.5 eV off for Schottky and Frenkel pairs, nearly all in halides, and a like calculation of neutral oxygen vacancies was 0.8 eV off."}, "notes": ["The band edges are HSE06's, by our DFT code, 3.5 eV apart. Aligned by the mean electrostatic potential, HSE06's valence-band top lies 0.81 eV below r²SCAN's, and its conduction-band bottom 0.48 eV above r²SCAN's, whose gap is 2.21 eV with the supercell's settings. These values leave out spin–orbit coupling, which narrows the ground state's gap by 0.05 eV. Unless it is said below, a deep level stays put while those edges move, so its depth changes by that edge's shift.", "The remaining notes are on the crystal's structure and ground state.", "In our tests on compounds of Rh, Ir, Pd, Pt or Au with oxygen or a halogen, the gap in r²SCAN was typically 30 to 50% narrower than HSE06's, which may itself be too wide."], "caution": "Some of these results are doubtful; see the notes after them.", "values": {"stable_charges": null, "transition_levels": null, "formation_energy_with_fermi_level_at_valence_band_top_eV": null, "formation_energy_with_fermi_level_in_mid_gap_eV": null}, "structure": {"cell": {"a": 4.045, "b": 13.111, "c": 5.705}, "sites": [["La", "4d", 0.235, 0.0818, 0.25], ["Au", "4d", 0.428, 0.8295, 0.25], ["O", "4c", 0.3311, 0.25, 0], ["O", "8e", 0.2438, 0.5795, 0.5061]], "relaxed_in": "r²SCAN", "starting_structure": "a measured one from the Crystallography Open Database"}, "ground_state": {"method": "r²SCAN", "program": "our DFT code", "energy_above_hull_meV_per_atom": 0, "magnetic_order": "none"}, "notes_on_the_results": {"notes": ["Charges from +2 to −2 were calculated, in a supercell of 80 atoms whose images lie 9.9 Å apart. There, at one mean-value k-point, away from Γ, VASP relaxed 15 defect structures with PBEsol, and then, with r²SCAN, the best at each charge that the defect held. A relaxation stops, often at its first step in the second functional, once it is predicted to gain under 4 meV more in the first or 8 meV in the second, and that gain is counted. One that runs out of steps may have up to 50 meV left. The size correction (after Kumagai and Oba) uses a static permittivity of 13.1 to 14.9 by axis. Of two sites it is on the one that is lowest at a charge of +2, by 0.60 eV in PBEsol. Its other charges were started only there, and on another site its levels may differ.", "The defect's levels aren't settled, since at a charge of −2 a run didn't finish or didn't settle.", "The study goes on without counting those runs of the defect, so none of the numbers below is settled. As the Fermi level rises through the gap, the defect's charge goes from +2 to +1, then 0, then −2. (+2/+1) lies 0.38 eV above the valence-band top and 3.13 eV below the conduction-band bottom. (+1/0) lies 1.23 eV above the valence-band top and 2.28 eV below the conduction-band bottom. (0/−2) lies 2.69 eV above the valence-band top and 0.82 eV below the conduction-band bottom. It takes more than one electron at once, but there the charge −1 lies 0.03 eV higher, so near that a negative U isn't shown.", "At a charge of +2, its nearest Au (at first 1.98 Å away) moves by under 0.05 Å on average. At a charge of +1, with one unpaired electron and 77% of the atoms' spin on one O and one Au, its nearest Au (at first 1.98 Å away) moves about 0.15 Å inwards. At a charge of 0, its nearest Au (at first 1.98 Å away) moves about 0.35 Å inwards. At a charge of −2, its nearest Au (at first 1.98 Å away) moves about 0.3 Å inwards.", "Formation energy, not settled: 1.37 eV with the Fermi level in mid-gap (−0.24 eV at the valence-band top and −0.27 eV at the conduction-band bottom), with a chemical potential, counted from the element at 0 K, of −0.73 eV for O, in equilibrium with elemental Au and solid La₃AuO₆ (structure by analogy). By these energies the crystal can't form from O₂ at 1000 K and 1 bar (−1.10 eV for O), so the growth that needs the least of that gas is taken, whether or not it is the best. Where the energy is below zero, the defect would form until it had moved the Fermi level.", "At a charge of +1 the defect can capture an electron from the conduction-band bottom, which frees 2.28 eV. Its luminescence isn't settled, since its levels aren't, so these numbers are only for information. The atoms then move, by 4.4 amu^½ Å in mass-weighted distance, and give 0.68 eV to phonons, so the emission peaks at 1.60 eV. Of that relaxation, 0.17 eV is the correction for the cell's size, mostly for the ions' polarisation beyond it. The motion and its forces are only those within the cell. By the forces that set off that motion, the phonons' mean energy is 38 meV, and so the Huang–Rhys factor is 18. That makes the band 0.38 eV wide at half its height in the cold, and 0.48 eV at 300 K. The two states' parabolas cross 0.94 eV up, which is the classical barrier to capture without light. Any error in HSE06's gap passes into these energies.", "At a charge of −2 at least one starting structure didn't settle, or rearranged the whole cell, and is left out."]}, "run_times": {"this_property": ["Our DFT code, r²SCAN single point (20 atoms, 32 k-points): 10 s on 4 vCPUs (AMD EPYC).", "Our DFT code, HSE06 single point with band energies (20 atoms, 32 k-points, bands at 5 k-points): 3.6 min on 16 vCPUs (AMD EPYC).", "Our DFT code, r²SCAN single point with band energies (20 atoms, 72 k-points, bands at 4 k-points): 26 s on 4 vCPUs (AMD EPYC).", "Our DFT code, r²SCAN DFPT Γ-point phonons, permittivity and Born charges with their ground state (20 atoms, 48 k-points, further k-points of its own for the field's response): 2.4 min on 4 vCPUs (AMD EPYC 9R45).", "pydefect, finite-size charge corrections, 15 runs: 2 to 4 s each on 4 vCPUs (AMD EPYC), summing to 42 s.", "Its runs, timed or not, include those on the perfect crystal, and any on an element, but not those behind its hull of competing phases."]}}